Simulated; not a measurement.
{"formula": "TaNb14In", "space_group": "P4/mmm", "property": "plasma frequency and Fermi velocity", "method": {"name": "r²SCAN", "program": "The DFT code and BoltzTraP2 26.3.1", "known_error": "In our tests on 28 metals, its plasma frequencies missed the measured ones by 13% in the median and were mostly too high, most of all in the magnets Fe and FeSn, at 1.7 and 2.6 times the measured."}, "notes": ["BoltzTraP2 interpolated the bands from 484 irreducible k-points. The sums over the Fermi surface are at 300 K, without spin–orbit coupling. The plasma frequency is Drude's, unscreened. All electrons are taken to have one mean free path λ, which isn't calculated. Correlations that make electrons heavier are left out."], "values": {"plasma_frequency_eV": 5.2, "rms_fermi_velocity_1e5_m_per_s": 4.06, "resistivity_times_mean_free_path_1e-16_ohm_m2": 8.19}, "structure": {"cell": {"a": 6.632, "c": 6.637}, "sites": [["Ta", "1a", 0, 0, 0], ["Nb", "1b", 0, 0, 0.5], ["Nb", "1d", 0.5, 0.5, 0.5], ["Nb", "2e", 0, 0.5, 0.5], ["Nb", "2f", 0, 0.5, 0], ["Nb", "8r", 0.2438, 0.2438, 0.2571], ["In", "1c", 0.5, 0.5, 0]], "relaxed_in": "r²SCAN", "starting_structure": "a calculated one from the Alexandria database"}, "ground_state": {"method": "r²SCAN", "program": "dft", "energy_above_hull_meV_per_atom": 16, "magnetic_order": "none"}, "notes_on_the_results": {"notes": ["On their own k-mesh, these sums have 1.15 states per eV and atom at the Fermi level.", "The resistivity times λ is 8.22 × 10⁻¹⁶ Ω m² in the ab plane and 8.13 along c, with a harmonic mean of 8.19."]}, "run_times": {"this_property": ["r²SCAN single point with band energies, 7 runs (16 atoms, 150 k-points): from 10 s (bands at 36 k-points) to 36 s (bands at 484 k-points) on 16 vCPUs (AMD EPYC), summing to 3.0 min.", "BoltzTraP2, band interpolation and Boltzmann transport, 4 runs (16 atoms, 14 bands): from 4 s (36 irreducible k-points) to 8 s (484 irreducible k-points) on 4 vCPUs (AMD EPYC), summing to 24 s.", "Together these used 49 vCPU-minutes."]}}